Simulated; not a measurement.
{"formula": "Na3FeRh2O6", "space_group": "C2/m", "property": "effective masses", "method": {"name": "r²SCAN+U without spin–orbit coupling or phonons, as the bare bands' conductivity masses, averaged over each edge's carriers at 300 K", "program": "The DFT code and BoltzTraP2 26.3.1"}, "notes": ["A carrier's mass is the harmonic mean over directions.", "The distance to the next band is the least at one k-point, among the states within 0.1 eV of the edge.", "The moments are held in their order, which a real crystal may have lost at 300 K. Another order, even of nearly the same energy, can halve or double a heavy mass.", "Values are capped at 50 mₑ. A heavier mass is only rough, and the interpolation's noise can make it far too light.", "These masses can depend strongly on the U, and with the same U two codes differed by a quarter in one of our tests. Real carriers in such a crystal may hop as small polarons, which are left out.", "The remaining notes are on the crystal's structure and ground state.", "In our tests on oxides, the gap in r²SCAN with a U missed measured ones by 0.5 eV on average, and was about as often too wide as too narrow.", "r²SCAN+U can choose the wrong magnetic order, or give one to a crystal that really has none."], "caution": "Some of these results are doubtful; see the notes after them.", "values": {"electron_mass_mₑ": 40, "electron_masses_by_direction_mₑ": {"along a": 27, "along b": 27, "normal to the ab plane": "over 50"}, "electron_density_of_states_mass_mₑ": 22, "effective_density_of_conduction_states_at_300_K_per_cm3": 2.7e+21, "distance_to_the_next_conduction_band_of_its_spin_eV": 0.0, "hole_mass_mₑ": 7.4, "hole_masses_by_direction_mₑ": {"along b": 4.6, "along a": 5.4, "normal to the ab plane": "over 50"}, "hole_density_of_states_mass_mₑ": 9.8, "effective_density_of_valence_states_at_300_K_per_cm3": 7.6e+20, "distance_to_the_next_valence_band_of_its_spin_eV": 0.03}, "structure": {"cell": {"a": 5.324, "b": 9.221, "c": 5.515, "beta": 108.75}, "sites": [["Na", "2a", 0, 0, 0], ["Na", "4g", 0, 0.3305, 0], ["Fe", "2d", 0, 0.5, 0.5], ["Rh", "4h", 0, 0.1666, 0.5], ["O", "4i", 0.2362, 0, 0.7037], ["O", "8j", 0.2334, 0.3342, 0.7029]], "relaxed_in": "r²SCAN+U (U = 2.5 eV on Fe)", "starting_structure": "a calculated one from the Alexandria database"}, "ground_state": {"method": "r²SCAN+U", "program": "dft", "energy_above_hull_meV_per_atom": 0, "magnetic_order": "antiferromagnetic"}, "notes_on_the_results": {"notes": ["Electrons: 26.9 mₑ along a, 27.2 along b and 1400 normal to the ab plane, with a harmonic mean of 40.2. Their density-of-states mass, with all bands and valleys, is 22.5 mₑ. At the edge's own wavevector, the next band of its spin lies 0.14 eV higher. Among the states within 0.1 eV of the edge, that vertical distance falls to zero.", "Holes: 4.64 mₑ along b, 5.40 along a and 180 normal to the ab plane, with a harmonic mean of 7.38. Their density-of-states mass, with all bands and valleys, is 9.75 mₑ. At the edge's own wavevector, the next band of its spin lies 0.13 eV lower. Among the states within 0.1 eV of the edge, that vertical distance falls to about 0.03 eV.", "The gap of these bands, 1.65 eV, is well under HSE06's, 2.91, but HSE06 can overstate the gaps of such compounds, so either may be the nearer.", "The magnetic cell is twice as large as the crystal's primitive cell. That folds the bands, so the next band can be the same one, brought from another wavevector."], "on_the_method": {"known_error": "We have no test on magnets or on bands as narrow as its electrons' and holes', whose masses depend strongly on the functional and the U, and whose real carriers often hop as small polarons."}}, "run_times": {"this_property": ["r²SCAN+U single point with band energies, 5 runs (24 atoms, 144 k-points, spin-polarised): from 22 s (bands at 41 k-points) to 2.0 min (bands at 320 k-points) on 16 vCPUs (Intel Xeon), summing to 6.0 min.", "BoltzTraP2, band interpolation and Boltzmann transport (24 atoms, 22 bands, 366 irreducible k-points): 18 s on 4 vCPUs (AMD EPYC).", "Together these used 97 vCPU-minutes."]}}